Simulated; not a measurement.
{"series": "Core levels after adsorption of H2S and the thiols, RSH, on bare anatase TiO₂(101)", "what_changes": "the group R", "about": "These values are gathered from the members' own records, and the series may have further members that aren't given here. A pair of members is compared in the methods that have both. The methods disagree on it if two put it in opposite orders, each by more than any stated margin, and it's otherwise too close to tell if one is within that margin. Signs are counted likewise. A percentage is null where the mean size is within the margin. Agreement between methods doesn't show that they're right.", "quantities": [{"quantity": "S 2p3/2 binding energy from the clean face's vacuum level, in eV", "methods_and_checks": ["Plane-wave PAW DFT in VASP 6.6.1, as the difference of total energies with and without a core hole, corrected on a surface for the hole's periodic images. Each functional takes the same structure, which r²SCAN+rVV10 in our DFT code relaxed, mostly from a learned potential's proposal. Each element's binding energies are tied to one measured line, so the functionals' agreement on their size shows little, and it's their changes between members that test them. The runs have a frozen core, and on our test molecules r²SCAN's 2p shifts of Al, Si, P and S were on average 6 to 7% larger than all-electron PySCF's, by up to 0.6 eV, and some metals' were off by as large a share or more. A small shift whose initial- and final-state parts nearly cancel can be off by a larger one. A member with unlike atoms of an element gives the sort that its note names. Unless the quantity names an element, that atom can be of another element from one member to the next, as the one that binds comes first. Outside metals each face has its own zero, its vacuum level, so a change of binding energy between faces includes that of their potentials, and spectra wouldn't show it as it stands. Members can differ in their site and coverage, and their own records have the known errors."], "members": [{"member": "H2S", "note": "2p3/2 of S in H2S, bonded to 2 H, and to Ti of the surface; its sort is unchecked against measurements", "r²SCAN": 169.28, "HSE06": 169.37, "PBEsol": 169.18}, {"member": "MeSH", "note": "2p3/2 of S in MeSH, bonded to H and C, and to Ti of the surface; its sort is unchecked against measurements", "r²SCAN": 169.25, "HSE06": 169.34, "PBEsol": 169.21}, {"member": "EtSH", "note": "2p3/2 of S in EtSH, bonded to H and C, and to Ti of the surface; its sort is unchecked against measurements", "r²SCAN": 168.97, "HSE06": 169.06, "PBEsol": 168.93}, {"member": "BuSH", "note": "2p3/2 of S in BuSH, bonded to H and C, and to Ti of the surface; its sort is unchecked against measurements", "r²SCAN": 168.88, "HSE06": 168.97, "PBEsol": 168.83}], "agreement": {"margin": 0.1, "all methods": {"on_each_member's_sign": {"agree": 4, "disagree": 0}, "on_each_pair's_order": {"agree": 4, "disagree": 0, "too_close_to_tell": 2}}, "HSE06 against r²SCAN": {"on_each_member's_sign": {"agree": 4, "disagree": 0}, "on_each_pair's_order": {"agree": 4, "disagree": 0, "too_close_to_tell": 2}, "mean_difference": 0.09, "mean_absolute_difference_as_percent_of_the_mean_size": 0.1, "mean_absolute_difference_in_changes_between_members_as_percent_of_their_mean_size": 0.0}, "PBEsol against r²SCAN": {"on_each_member's_sign": {"agree": 4, "disagree": 0}, "on_each_pair's_order": {"agree": 4, "disagree": 0, "too_close_to_tell": 2}, "mean_difference": -0.0575, "mean_absolute_difference_as_percent_of_the_mean_size": 0.0, "mean_absolute_difference_in_changes_between_members_as_percent_of_their_mean_size": 12.8}}}, {"quantity": "shift of the named atom's line from the free molecule's, in eV", "methods_and_checks": ["Plane-wave PAW DFT in VASP 6.6.1, as the difference of total energies with and without a core hole, corrected on a surface for the hole's periodic images. Each functional takes the same structure, which r²SCAN+rVV10 in our DFT code relaxed, mostly from a learned potential's proposal. Each element's binding energies are tied to one measured line, so the functionals' agreement on their size shows little, and it's their changes between members that test them. The runs have a frozen core, and on our test molecules r²SCAN's 2p shifts of Al, Si, P and S were on average 6 to 7% larger than all-electron PySCF's, by up to 0.6 eV, and some metals' were off by as large a share or more. A small shift whose initial- and final-state parts nearly cancel can be off by a larger one. A member with unlike atoms of an element gives the sort that its note names. Unless the quantity names an element, that atom can be of another element from one member to the next, as the one that binds comes first. Outside metals each face has its own zero, its vacuum level, so a change of binding energy between faces includes that of their potentials, and spectra wouldn't show it as it stands. Members can differ in their site and coverage, and their own records have the known errors."], "members": [{"member": "H2S", "note": "2p3/2 of S in H2S, bonded to 2 H, and to Ti of the surface; counted from free H2S's S bonded to 2 H; its sort is unchecked against measurements", "r²SCAN": -0.92, "HSE06": -0.83, "PBEsol": -1.02}, {"member": "MeSH", "note": "2p3/2 of S in MeSH, bonded to H and C, and to Ti of the surface; counted from free MeSH's S bonded to H and C; its sort is unchecked against measurements", "r²SCAN": -0.21, "HSE06": -0.14, "PBEsol": -0.3}, {"member": "EtSH", "note": "2p3/2 of S in EtSH, bonded to H and C, and to Ti of the surface; counted from free EtSH's S bonded to H and C; its sort is unchecked against measurements", "r²SCAN": -0.2, "HSE06": -0.13, "PBEsol": -0.29}, {"member": "BuSH", "note": "2p3/2 of S in BuSH, bonded to H and C, and to Ti of the surface; counted from free BuSH's S bonded to H and C; its sort is unchecked against measurements", "r²SCAN": -0.17, "HSE06": -0.1, "PBEsol": -0.25}], "agreement": {"margin": 0.1, "all methods": {"on_each_member's_sign": {"agree": 3, "disagree": 0, "too_close_to_tell": 1}, "on_each_pair's_order": {"agree": 3, "disagree": 0, "too_close_to_tell": 3}}, "HSE06 against r²SCAN": {"on_each_member's_sign": {"agree": 3, "disagree": 0, "too_close_to_tell": 1}, "on_each_pair's_order": {"agree": 3, "disagree": 0, "too_close_to_tell": 3}, "mean_difference": 0.075, "mean_absolute_difference_as_percent_of_the_mean_size": 20.0, "mean_absolute_difference_in_changes_between_members_as_percent_of_their_mean_size": 2.7}, "PBEsol against r²SCAN": {"on_each_member's_sign": {"agree": 4, "disagree": 0}, "on_each_pair's_order": {"agree": 3, "disagree": 0, "too_close_to_tell": 3}, "mean_difference": -0.09, "mean_absolute_difference_as_percent_of_the_mean_size": 24.0, "mean_absolute_difference_in_changes_between_members_as_percent_of_their_mean_size": 2.7}}}, {"quantity": "shift from the substrate's own line, of a surface atom that the species has changed, in eV", "methods_and_checks": ["Plane-wave PAW DFT in VASP 6.6.1, as the difference of total energies with and without a core hole, corrected on a surface for the hole's periodic images. Each functional takes the same structure, which r²SCAN+rVV10 in our DFT code relaxed, mostly from a learned potential's proposal. Each element's binding energies are tied to one measured line, so the functionals' agreement on their size shows little, and it's their changes between members that test them. The runs have a frozen core, and on our test molecules r²SCAN's 2p shifts of Al, Si, P and S were on average 6 to 7% larger than all-electron PySCF's, by up to 0.6 eV, and some metals' were off by as large a share or more. A small shift whose initial- and final-state parts nearly cancel can be off by a larger one. A member with unlike atoms of an element gives the sort that its note names. Unless the quantity names an element, that atom can be of another element from one member to the next, as the one that binds comes first. Outside metals each face has its own zero, its vacuum level, so a change of binding energy between faces includes that of their potentials, and spectra wouldn't show it as it stands. Members can differ in their site and coverage, and their own records have the known errors."], "members": [{"member": "H2S", "note": "2p3/2 of surface Ti bonded to 5 O, and to S of the species; its sort is unchecked against measurements", "r²SCAN": -0.07, "HSE06": -0.13, "PBEsol": -0.06}, {"member": "MeSH", "note": "2p3/2 of surface Ti bonded to 5 O, and to S of the species; its sort is unchecked against measurements", "r²SCAN": -0.12, "HSE06": -0.17, "PBEsol": -0.1}, {"member": "EtSH", "note": "2p3/2 of surface Ti bonded to 5 O, and to S of the species; its sort is unchecked against measurements", "r²SCAN": -0.12, "HSE06": -0.18, "PBEsol": -0.1}, {"member": "BuSH", "note": "2p3/2 of surface Ti bonded to 5 O, and to S of the species; its sort is unchecked against measurements", "r²SCAN": -0.15, "HSE06": -0.21, "PBEsol": -0.14}], "agreement": {"margin": 0.1, "all methods": {"on_each_member's_sign": {"agree": 1, "disagree": 0, "too_close_to_tell": 3}, "on_each_pair's_order": {"agree": 0, "disagree": 0, "too_close_to_tell": 6}}, "HSE06 against r²SCAN": {"on_each_member's_sign": {"agree": 3, "disagree": 0, "too_close_to_tell": 1}, "on_each_pair's_order": {"agree": 0, "disagree": 0, "too_close_to_tell": 6}, "mean_difference": -0.0575, "mean_absolute_difference_as_percent_of_the_mean_size": 50.0, "mean_absolute_difference_in_changes_between_members_as_percent_of_their_mean_size": null}, "PBEsol against r²SCAN": {"on_each_member's_sign": {"agree": 1, "disagree": 0, "too_close_to_tell": 3}, "on_each_pair's_order": {"agree": 0, "disagree": 0, "too_close_to_tell": 6}, "mean_difference": 0.015, "mean_absolute_difference_as_percent_of_the_mean_size": 13.0, "mean_absolute_difference_in_changes_between_members_as_percent_of_their_mean_size": null}}}, {"quantity": "C 1s binding energy from the clean face's vacuum level, in eV", "methods_and_checks": ["Plane-wave PAW DFT in VASP 6.6.1, as the difference of total energies with and without a core hole, corrected on a surface for the hole's periodic images. Each functional takes the same structure, which r²SCAN+rVV10 in our DFT code relaxed, mostly from a learned potential's proposal. Each element's binding energies are tied to one measured line, so the functionals' agreement on their size shows little, and it's their changes between members that test them. The runs have a frozen core, and on our test molecules r²SCAN's 2p shifts of Al, Si, P and S were on average 6 to 7% larger than all-electron PySCF's, by up to 0.6 eV, and some metals' were off by as large a share or more. A small shift whose initial- and final-state parts nearly cancel can be off by a larger one. A member with unlike atoms of an element gives the sort that its note names. Unless the quantity names an element, that atom can be of another element from one member to the next, as the one that binds comes first. Outside metals each face has its own zero, its vacuum level, so a change of binding energy between faces includes that of their potentials, and spectra wouldn't show it as it stands. Members can differ in their site and coverage, and their own records have the known errors."], "members": [{"member": "MeSH", "note": "1s of C in MeSH, bonded to 3 H and S; its sort is unchecked against measurements", "r²SCAN": 291.09, "HSE06": 291.15, "PBEsol": 291.01}, {"member": "EtSH", "note": "1s of C in EtSH, bonded to 2 H, C and S; its sort is unchecked against measurements", "r²SCAN": 291.04, "HSE06": 291.11, "PBEsol": 291.0}, {"member": "BuSH", "note": "1s of C in BuSH, bonded to 2 H, C and S; its sort is unchecked against measurements", "r²SCAN": 290.9, "HSE06": 290.98, "PBEsol": 290.87}], "agreement": {"margin": 0.1, "all methods": {"on_each_member's_sign": {"agree": 3, "disagree": 0}, "on_each_pair's_order": {"agree": 2, "disagree": 0, "too_close_to_tell": 1}}, "HSE06 against r²SCAN": {"on_each_member's_sign": {"agree": 3, "disagree": 0}, "on_each_pair's_order": {"agree": 2, "disagree": 0, "too_close_to_tell": 1}, "mean_difference": 0.07, "mean_absolute_difference_as_percent_of_the_mean_size": 0.0, "mean_absolute_difference_in_changes_between_members_as_percent_of_their_mean_size": 10.5}, "PBEsol against r²SCAN": {"on_each_member's_sign": {"agree": 3, "disagree": 0}, "on_each_pair's_order": {"agree": 2, "disagree": 0, "too_close_to_tell": 1}, "mean_difference": -0.05, "mean_absolute_difference_as_percent_of_the_mean_size": 0.0, "mean_absolute_difference_in_changes_between_members_as_percent_of_their_mean_size": 26.3}}}]}